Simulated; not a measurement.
{"material": "amorphous Ho₀.₆Al₀.₄O₁.₅ on GaN", "family": "amorphous insulators on GaN and silicon carbide", "design": {"channel": "GaN", "host": "Ho", "guest": "Al", "share": 0.4, "nitrogen": 0}, "what": "one cell of amorphous Ho₀.₆Al₀.₄O₁.₅", "formula": "Al17Ho25O63", "method": "Quenched from the melt with the learned potential PET-MAD, which also gave the vibrations, and relaxed with its cell in r²SCAN (our DFT code). The gap with vibrations is from one snapshot, so its difference from the gap at rest is noisy. A gap is at Γ. It passes over one filled level for every 20 anions, and up to as many empty ones that are spread over fewer than ten atoms. The optical permittivity is from r²SCAN in VASP.", "check_against_measurements": {"summary": "Barriers for holes were compared with 18 photoemission values from three groups, mostly of simple oxides on GaN. A change of insulator within one group's values was 0.63 eV off, against 1.03 eV for predicting no change, but among the metal oxides alone it was hardly better than predicting no change. Barriers for electrons failed the same check (1.6 eV off, no better than no change), and oxynitrides, the interface's own dipole and the other properties are unchecked.", "properties": {"barrier for holes": {"bar": "missed, with an error in a change of 0.63 eV, where 0.5 was allowed and predicting no change gives 1.03", "least_change_taken_as_resolved": "0.65 eV"}}, "failed": {"barrier for electrons": "an error in a change of 1.63 eV, against a bar of 0.50 and 1.60 for predicting no change"}}, "known_limit": "Against 12 measured cases on GaN and SiC, ten of this method's conduction edges were within about 0.8 eV, as often high as low. MgO's was about 3 eV too low, and that of an oxide of Al and Ti 1.5 eV too high. So a change in the barrier for electrons between insulators was no better than predicting none. Where our DFT code holds a lanthanide's 4f shell in the core, it uses pslibrary's PAW files with an added f projector. That projector was set by agreement with VASP, so a repeat in VASP isn't wholly independent.", "caveats": ["The learned potential treated Ho as Y. DFT has Ho with its 4f shell in the core, so the edges leave out any 4f levels.", "By our own rule, a cell is partly crystallised if its cations' strongest Bragg peak is over half a perfect crystal's. Glassy ones have 0.15 to 0.4 of it, and some lie between.", "The hybrid's gaps of these glasses can miss those of real films by about 2 eV either way. Silica's is 9.9 eV against a measured 8.9 (Afanas'ev and Stesmans, 2000), and MgO's barriers on GaN are 2.3 eV for holes and 0.1 for electrons, against a measured 1.2 and 2.8 (Supardan and colleagues, 2019)."], "quench_ps": 13.8, "partly_crystallised": false, "density_g_cm3": 6.5, "optical_permittivity_zz": 3.349, "gap_ev": {"r2scan": 4.261, "hse06": 5.277, "dielectric_dependent_pbe0": 6.464, "dielectric_dependent_pbe0_with_vibrations": 6.234}, "cations": {"Al": {"anions_around": 4.176, "median_bond_angstrom": 1.766}, "Ho": {"anions_around": 6.28, "median_bond_angstrom": 2.291}}, "largest_force_left_ev_angstrom": 0.011, "structure_from_learned_potential": {"lattice_angstrom": [[11.363, 0.0, 0.0], [0.0, 11.363, 0.0], [0.0, 0.0, 11.363]], "sites_fractional": [["Ho", 0.8474, 0.9406, 0.9222], ["O", 0.9778, 0.3839, 0.4782], ["Ho", 0.3143, 0.5482, 0.9492], ["Ho", 0.4105, 0.4177, 0.4355], ["Al", 0.758, 0.3862, 0.1361], ["Ho", 0.8943, 0.5295, 0.376], ["O", 0.3247, 0.5378, 0.555], ["Ho", 0.9743, 0.6748, 0.8259], ["Ho", 0.1318, 0.8075, 0.5123], ["O", 0.1656, 0.1834, 0.825], ["Ho", 0.1527, 0.4563, 0.5321], ["O", 0.4913, 0.5724, 0.361], ["O", 0.4866, 0.8068, 0.5062], ["O", 0.6105, 0.364, 0.1688], ["O", 0.4205, 0.1112, 0.8013], ["O", 0.6703, 0.0839, 0.8889], ["O", 0.9774, 0.8854, 0.4338], ["Al", 0.4634, 0.3522, 0.0713], ["O", 0.5316, 0.2323, 0.9908], ["O", 0.4033, 0.4479, 0.8033], ["Ho", 0.4034, 0.947, 0.6866], ["Ho", 0.9145, 0.9755, 0.2821], ["O", 0.138, 0.0745, 0.3108], ["Al", 0.5112, 0.084, 0.9208], ["Al", 0.2229, 0.9721, 0.229], ["O", 0.7586, 0.2445, 0.5401], ["Ho", 0.6542, 0.7233, 0.7497], ["O", 0.778, 0.4915, 0.0221], ["O", 0.1987, 0.9904, 0.593], ["O", 0.0719, 0.6218, 0.4577], ["O", 0.6835, 0.0168, 0.6139], ["O", 0.7414, 0.3123, 0.836], ["Ho", 0.7824, 0.1384, 0.7194], ["O", 0.9843, 0.1206, 0.1376], ["Al", 0.5217, 0.4925, 0.7143], ["O", 0.542, 0.3792, 0.6119], ["Ho", 0.2711, 0.1051, 0.464], ["Ho", 0.6343, 0.6686, 0.4442], ["Al", 0.7671, 0.4647, 0.8649], ["O", 0.1801, 0.6719, 0.8696], ["O", 0.5777, 0.1091, 0.2558], ["O", 0.9123, 0.1299, 0.8894], ["Al", 0.2579, 0.3906, 0.1958], ["Al", 0.0453, 0.1919, 0.2644], ["O", 0.8789, 0.401, 0.2264], ["Al", 0.2091, 0.774, 0.7606], ["O", 0.0184, 0.3152, 0.9868], ["O", 0.3082, 0.3375, 0.0299], ["Al", 0.4086, 0.8383, 0.3752], ["O", 0.5728, 0.2918, 0.4065], ["O", 0.4411, 0.0654, 0.5345], ["O", 0.2388, 0.0206, 0.0833], ["O", 0.9792, 0.6467, 0.0073], ["Ho", 0.3174, 0.2862, 0.732], ["Ho", 0.1853, 0.1905, 0.0172], ["O", 0.7416, 0.9592, 0.3691], ["O", 0.9355, 0.1655, 0.3716], ["O", 0.7229, 0.6416, 0.2599], ["Ho", 0.012, 0.3196, 0.7873], ["Ho", 0.6133, 0.0924, 0.4578], ["Ho", 0.8261, 0.9003, 0.5534], ["O", 0.7787, 0.2445, 0.0666], ["O", 0.7537, 0.7349, 0.5872], ["O", 0.8866, 0.9689, 0.7246], ["Ho", 0.0795, 0.0122, 0.7558], ["Al", 0.9206, 0.2012, 0.0244], ["O", 0.2489, 0.9088, 0.8247], ["O", 0.1589, 0.4064, 0.7196], ["O", 0.5156, 0.8047, 0.2708], ["O", 0.5226, 0.6252, 0.6302], ["O", 0.6167, 0.7601, 0.0513], ["Ho", 0.009, 0.4832, 0.0944], ["O", 0.0283, 0.8966, 0.9182], ["Al", 0.5473, 0.2567, 0.2602], ["Al", 0.3899, 0.6783, 0.5511], ["O", 0.2811, 0.286, 0.5355], ["Al", 0.9144, 0.2469, 0.5025], ["O", 0.8155, 0.8998, 0.1227], ["Al", 0.4947, 0.8217, 0.9705], ["O", 0.3716, 0.7359, 0.0118], ["O", 0.0697, 0.7897, 0.6912], ["O", 0.2028, 0.5243, 0.12], ["Ho", 0.1904, 0.8403, 0.0072], ["O", 0.502, 0.9698, 0.0246], ["O", 0.2424, 0.4589, 0.3379], ["Ho", 0.1684, 0.6435, 0.2828], ["O", 0.1608, 0.8312, 0.2057], ["O", 0.3053, 0.7659, 0.6463], ["O", 0.5179, 0.8409, 0.8171], ["O", 0.1368, 0.2941, 0.1972], ["Ho", 0.6239, 0.9344, 0.1845], ["O", 0.4681, 0.5042, 0.0535], ["O", 0.9833, 0.6181, 0.2322], ["Al", 0.6623, 0.3646, 0.5152], ["O", 0.9064, 0.492, 0.803], ["O", 0.3396, 0.9682, 0.3299], ["Al", 0.682, 0.2272, 0.9483], ["O", 0.4037, 0.3162, 0.2276], ["O", 0.6456, 0.5358, 0.8029], ["O", 0.803, 0.7564, 0.8758], ["Ho", 0.8132, 0.6984, 0.0923], ["O", 0.293, 0.7391, 0.4112], ["O", 0.9622, 0.193, 0.6425], ["Ho", 0.5379, 0.6291, 0.1798], ["O", 0.7264, 0.4957, 0.4739]]}, "structure_after_r2scan": {"lattice_angstrom": [[11.382, 0.15, -0.024], [0.15, 11.092, 0.035], [-0.024, 0.035, 11.312]], "sites_fractional": [["Ho", 0.8449, 0.9389, 0.923], ["O", 0.9815, 0.3806, 0.4786], ["Ho", 0.3138, 0.5515, 0.9506], ["Ho", 0.4084, 0.4155, 0.4397], ["Al", 0.764, 0.3823, 0.1396], ["Ho", 0.8931, 0.5294, 0.3762], ["O", 0.3248, 0.5372, 0.559], ["Ho", 0.9745, 0.6793, 0.8257], ["Ho", 0.1354, 0.8126, 0.5116], ["O", 0.1633, 0.1863, 0.823], ["Ho", 0.1525, 0.459, 0.5317], ["O", 0.4944, 0.5677, 0.3657], ["O", 0.4846, 0.8084, 0.5058], ["O", 0.6167, 0.371, 0.1766], ["O", 0.4182, 0.1132, 0.803], ["O", 0.6721, 0.0817, 0.8858], ["O", 0.9805, 0.89, 0.4329], ["Al", 0.4594, 0.351, 0.0682], ["O", 0.5339, 0.2329, 0.9904], ["O", 0.4026, 0.449, 0.8057], ["Ho", 0.397, 0.9487, 0.6889], ["Ho", 0.9125, 0.9776, 0.281], ["O", 0.1426, 0.0884, 0.31], ["Al", 0.5134, 0.0819, 0.9196], ["Al", 0.221, 0.9783, 0.2274], ["O", 0.7602, 0.2393, 0.5399], ["Ho", 0.6554, 0.727, 0.7469], ["O", 0.7816, 0.4914, 0.0256], ["O", 0.1981, 0.9949, 0.5926], ["O", 0.0697, 0.6263, 0.4559], ["O", 0.6836, 0.0108, 0.6145], ["O", 0.744, 0.3133, 0.8352], ["Ho", 0.7817, 0.1354, 0.7171], ["O", 0.9872, 0.1208, 0.1355], ["Al", 0.5222, 0.4922, 0.7189], ["O", 0.5445, 0.3767, 0.6163], ["Ho", 0.2701, 0.1081, 0.4639], ["Ho", 0.6343, 0.6704, 0.4448], ["Al", 0.7685, 0.4682, 0.8672], ["O", 0.1772, 0.6727, 0.8702], ["O", 0.5815, 0.1068, 0.2553], ["O", 0.9157, 0.1259, 0.8845], ["Al", 0.2583, 0.3932, 0.1966], ["Al", 0.0394, 0.2018, 0.2613], ["O", 0.8879, 0.3916, 0.2281], ["Al", 0.2072, 0.7748, 0.7601], ["O", 0.0149, 0.3168, 0.9801], ["O", 0.3055, 0.3394, 0.0271], ["Al", 0.4086, 0.8355, 0.3718], ["O", 0.5704, 0.2879, 0.4103], ["O", 0.4389, 0.0657, 0.5361], ["O", 0.2377, 0.0211, 0.0793], ["O", 0.9802, 0.6437, 0.0057], ["Ho", 0.3138, 0.2893, 0.7335], ["Ho", 0.1834, 0.1942, 0.0134], ["O", 0.7423, 0.9512, 0.3695], ["O", 0.9311, 0.1641, 0.3679], ["O", 0.7298, 0.6341, 0.2646], ["Ho", 0.0095, 0.3221, 0.7819], ["Ho", 0.6089, 0.0854, 0.4591], ["Ho", 0.8298, 0.8959, 0.552], ["O", 0.7795, 0.2398, 0.0652], ["O", 0.7561, 0.7306, 0.585], ["O", 0.8839, 0.9636, 0.7242], ["Ho", 0.0733, 0.0143, 0.7554], ["Al", 0.9218, 0.1995, 0.0187], ["O", 0.2428, 0.9127, 0.8244], ["O", 0.1547, 0.4122, 0.7195], ["O", 0.5209, 0.7966, 0.2737], ["O", 0.5249, 0.6259, 0.6311], ["O", 0.6171, 0.7525, 0.0559], ["Ho", 0.0145, 0.4798, 0.0969], ["O", 0.0246, 0.8903, 0.9155], ["Al", 0.5515, 0.2585, 0.2613], ["Al", 0.3912, 0.6783, 0.5519], ["O", 0.2801, 0.2884, 0.539], ["Al", 0.9146, 0.2432, 0.502], ["O", 0.8155, 0.8984, 0.1223], ["Al", 0.4958, 0.8189, 0.9732], ["O", 0.368, 0.7395, 0.0073], ["O", 0.0696, 0.7924, 0.6871], ["O", 0.2038, 0.5315, 0.1215], ["Ho", 0.1882, 0.8409, 0.0064], ["O", 0.5063, 0.9694, 0.028], ["O", 0.2418, 0.4587, 0.3402], ["Ho", 0.1625, 0.6484, 0.2831], ["O", 0.1538, 0.8376, 0.2064], ["O", 0.3053, 0.7676, 0.6475], ["O", 0.517, 0.8436, 0.8188], ["O", 0.1316, 0.3042, 0.1903], ["Ho", 0.6264, 0.9284, 0.1865], ["O", 0.4679, 0.5052, 0.0536], ["O", 0.9787, 0.6189, 0.2307], ["Al", 0.6614, 0.3625, 0.5164], ["O", 0.9034, 0.497, 0.8], ["O", 0.3393, 0.9697, 0.3271], ["Al", 0.6825, 0.2274, 0.9463], ["O", 0.4059, 0.3169, 0.2246], ["O", 0.6428, 0.5404, 0.8089], ["O", 0.8003, 0.7556, 0.8761], ["Ho", 0.8175, 0.6949, 0.0949], ["O", 0.293, 0.7378, 0.4093], ["O", 0.9627, 0.187, 0.643], ["Ho", 0.5498, 0.6151, 0.1847], ["O", 0.7283, 0.4924, 0.4737]]}, "run_times": ["r²SCAN and HSE06 on the channel's crystal in our DFT code (4 atoms): 11 s on 16 vCPUs (Intel Xeon).", "melt, quench and vibrations of the glass with PET-MAD, 6 runs (105 atoms): 2,509 to 5,559 s each on 4 vCPUs (AMD EPYC).", "r²SCAN relaxation of the glass in our DFT code, 6 runs (105 atoms): 148 to 268 s each on 16 vCPUs (AMD EPYC, Intel Xeon).", "levels of the glass in our DFT code, once with HSE06 and twice with dielectric-dependent PBE0, 6 runs (105 atoms): 164 to 646 s each on 16 vCPUs (AMD EPYC, Intel Xeon).", "melt and quench of the insulator on the channel with PET-MAD, 10 runs (287 atoms): 1,121 to 1,244 s each on 16 vCPUs (AMD EPYC).", "r²SCAN relaxation of the stack in our DFT code, 10 runs (377 atoms): 334 to 867 s each on 16 vCPUs (AMD EPYC, Intel Xeon)."]}